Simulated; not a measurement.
{"formula": "SrP3", "space_group": "C2/m", "property": "surface energy and work function", "of": {"face": "(1 1 0)", "terminations": ["P, with P at 1.17 Å beneath it as cut", "Sr, with P at 1.24 Å beneath it as cut"]}, "method": {"name": "r²SCAN on a slab", "program": "dft", "known_error": "In our r²SCAN tests, work functions were 0.2 eV too low on average and up to 0.7 (37 faces of 16 crystals), and five elements' mean surface energies within 21% of measurement; compounds' are untested."}, "notes": ["The surface stress is rough: in our test on one face of a metal, it went from 0.8 to 1.9 N/m with the mesh and the thickness.", "The cut breaks 18.7 Sr–P (3.04 to 3.49 Å) and 3.1 P–P (2.19 Å) bonds per nm², for the two new faces together.", "The slab's two sides differ, so its energy and stress are their means, and any pair of numbers is in the order of the terminations.", "The slab is bare and stoichiometric. A learned potential (PET-OMat) chose its cut and starting positions, from which r²SCAN relaxed it, with its middle held. A reconstruction may have been missed, and no other thickness was tried.", "The remaining notes are on the crystal's structure and ground state.", "The measured crystal that matches it was made under high pressure, and may be only metastable at normal pressure."], "caution": "Some of these results are doubtful; see the notes after them.", "values": {"mean_surface_energy_J_per_m2": 0.7, "work_function_eV": null, "mean_tensile_surface_stress_averaged_over_directions_N_per_m": 0.9, "outer_atoms_move_out_from_slab_middle_A": [{"P": -0.75}, {"Sr": -0.41}]}, "structure": {"cell": {"a": 9.199, "b": 7.343, "c": 5.747, "beta": 113.31}, "sites": [["Sr", "4i", 0.1624, 0, 0.3546], ["P", "4i", 0.4874, 0, 0.1884], ["P", "8j", 0.1406, 0.2463, 0.8215]], "relaxed_in": "r²SCAN", "starting_structure": "a measured one from the Crystallography Open Database", "slab": {"atoms": 24, "thickness_A": 16.6, "surface_cell": {"a": 5.75, "b": 5.89, "gamma": 72.0}}}, "ground_state": {"method": "r²SCAN", "program": "dft", "energy_above_hull_meV_per_atom": 0, "magnetic_order": "none"}, "notes_on_the_results": {"notes": ["The crystal has next to no gap, but the slab has one of 0.63 eV, and its Fermi level is taken at the middle of that. So its levels are unreliable, and aren't given as values.", "Relaxing forms new P–P bonds of 2.18 Å in place of severed ones.", "It moves P atoms by up to 2.3 Å, so the values are of a face that has rearranged, and may no longer end as it was cut.", "The remaining notes are on the crystal's structure and ground state.", "The ground state's bands, in r²SCAN, touch or overlap only slightly, and that functional can close a real gap."]}, "run_times": {"this_property": ["The learned potential PET-OMat, first guess at the structure, which DFT may not use (8 atoms): 15 s on 4 vCPUs (AMD EPYC).", "The learned potential PET-OMat, screening and relaxations of candidate slabs, 3 runs (at most 128 atoms): from 46 s (1 face) to 3.5 min (12 faces) on 16 vCPUs (AMD EPYC), summing to 5.2 min.", "r²SCAN relaxation in a fixed cell, 3 runs (24 atoms, cell with vacuum): from 25 s (49 k-points, 6 steps) to 57 s (49 k-points, 7 steps) on 16 vCPUs (AMD EPYC), summing to 1.8 min.", "r²SCAN single point, 6 runs: from 13 s (8 atoms, 1,300 k-points) to 41 s (24 atoms, 100 k-points, cell with vacuum) on 16 vCPUs (AMD EPYC), summing to 2.3 min.", "r²SCAN single point with band energies, 2 runs (24 atoms, 100 k-points, cell with vacuum): 35 s (bands at 24 k-points) and 55 s (bands at 38 k-points) on 16 vCPUs (AMD EPYC).", "Together these used 2.9 vCPU-hours.", "These runs were for 3 cuts of its faces together."]}}